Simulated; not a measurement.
{"material": "amorphous TiO₂ on InP", "family": "amorphous insulators on silicon, germanium and other cubic channels", "design": {"channel": "InP", "host": "Ti", "guest": null, "share": 0.1, "nitrogen": 0}, "what": "one periodic stack of amorphous TiO₂ and InP(001), with two interfaces", "formula": "In48Ti48O108P40", "method": "A stack is periodic, with two abrupt interfaces on InP(001), and has no native oxide, interlayer, hydrogen or fixed charge. Both of the channel's faces end in In. The insulator has just enough extra anions to take the electrons of the faces' cut bonds. The insulator was melted and quenched between the faces by the learned potential PET-MAD, with every mass set to 25 u, under restraints that keep the channel whole, its back bonds free of anions, the anions apart and the film unpolarised. Then r²SCAN relaxed it for up to about eight steps at one k-point, with the channel's inner planes held, and lined up the two sides by the potentials at their atoms. The insulator's edges are medians over 6 cells of the glass alone, which PET-MAD quenched and r²SCAN relaxed. They are from PBE0 with 1/ε∞ of exact exchange, in one snapshot of PET-MAD's zero-point and 300 K vibrations. The channel's edges are HSE06's at r²SCAN's lattice, with the valence edge raised as spin–orbit coupling raises r²SCAN's. The code is our DFT code, but for the channel's lattice and spin–orbit shift and the glass's ε∞, which are VASP's.", "check_against_measurements": {"summary": "This method failed its check, against internal photoemission from one group on 12 channels and photoemission from seven groups on silicon. Between channels, a change in the insulator's conduction edge over the channel's valence edge was 0.68 eV off (root mean square), where 0.5 was allowed and predicting no change gives 0.70. A change of insulator was 0.69 eV off for electrons, against 0.64, and 0.87 for holes, against 0.92. Without silica, both were about twice as far off as predicting no change. Against internal photoemission, the conduction edges of insulators other than silica lay 0.5 eV too low on silicon, on average, and 0.5 eV too high on germanium. Barriers for holes were 0.7 eV too high on average, and Al₂O₃'s and HfO₂'s on silicon 0.9 to 2.3 eV too high. Nine of the alloy channels weren't compared, SiGe among them. The channel's gap, which the barrier for electrons subtracts, is unchecked, as are the density, the permittivity and the bonds.", "properties": {}}, "caveats": ["The potential feels no long-range field, and it sets where the ions near the interface end up, and so the interface's dipole. Melting eight pairs again in r²SCAN moved their mean barriers by up to 0.7 eV, and the standard errors leave that out.", "A stack has a gap if r²SCAN gives it over 0.3 eV at its one k-point. The others are averaged in, and the mean is unsound if they are the majority.", "By our own rule, a cell is partly crystallised if its cations' strongest Bragg peak is over half a perfect crystal's. Glassy ones have 0.15 to 0.4 of it, and some lie between.", "The hybrid's gaps of these glasses can miss those of real films by about 2 eV either way. Silica's is 9.9 eV against a measured 8.9 (Afanas'ev and Stesmans, 2000)."], "this_stack": {"electron_barrier_ev": 1.683, "hole_barrier_ev": 1.647, "r2scan_gap_at_one_k_point_ev": 1.63}, "mean_of_all_stacks": {"electron_barrier_ev": 1.277, "hole_barrier_ev": 2.055, "percent_with_a_gap": 100.0}, "partly_crystallised": false, "strongest_bragg_peak_of_the_cations": 0.288, "mean_atom_of_the_channel_faces": {"bonds_to_insulator_anions": 2.375, "bonds_to_insulator_cations": 0.312, "bonds_along_the_face": 0.0, "share_with_under_four_bonds": 0.0}, "largest_force_left_ev_angstrom": 0.066, "quench_ps": 13.8, "structure_from_learned_potential": {"lattice_angstrom": [[11.81, 0.0, 0.0], [0.0, 11.81, 0.0], [0.0, 0.0, 33.199]], "sites_fractional": [["In", 0.0244, 0.014, 0.4454], ["In", 0.2612, 0.2562, 0.4467], ["In", 0.9909, 0.4914, 0.4429], ["In", 0.2248, 0.7706, 0.4595], ["In", 0.5277, 0.0314, 0.4433], ["In", 0.7426, 0.2605, 0.4321], ["In", 0.4651, 0.4813, 0.4458], ["In", 0.7709, 0.785, 0.4473], ["P", 0.1274, 0.3751, 0.4015], ["P", 0.3797, 0.1297, 0.4], ["P", 0.1322, 0.879, 0.399], ["P", 0.3625, 0.6401, 0.4075], ["P", 0.6112, 0.3887, 0.3961], ["P", 0.8828, 0.1262, 0.401], ["P", 0.6342, 0.8855, 0.4008], ["P", 0.8724, 0.633, 0.4033], ["In", 0.004, 0.2535, 0.3556], ["In", 0.2562, 0.0028, 0.3558], ["In", 0.0028, 0.752, 0.357], ["In", 0.2531, 0.5087, 0.3585], ["In", 0.4994, 0.2515, 0.3541], ["In", 0.7568, 0.004, 0.3549], ["In", 0.4979, 0.7498, 0.3598], ["In", 0.7514, 0.5069, 0.3562], ["P", 0.125, 0.125, 0.3113], ["P", 0.375, 0.375, 0.3113], ["P", 0.125, 0.625, 0.3113], ["P", 0.375, 0.875, 0.3113], ["P", 0.625, 0.125, 0.3113], ["P", 0.875, 0.375, 0.3113], ["P", 0.625, 0.625, 0.3113], ["P", 0.875, 0.875, 0.3113], ["In", 0.0, 0.0, 0.2668], ["In", 0.25, 0.25, 0.2668], ["In", 0.0, 0.5, 0.2668], ["In", 0.25, 0.75, 0.2668], ["In", 0.5, 0.0, 0.2668], ["In", 0.75, 0.25, 0.2668], ["In", 0.5, 0.5, 0.2668], ["In", 0.75, 0.75, 0.2668], ["P", 0.125, 0.375, 0.2223], ["P", 0.375, 0.125, 0.2223], ["P", 0.125, 0.875, 0.2223], ["P", 0.375, 0.625, 0.2223], ["P", 0.625, 0.375, 0.2223], ["P", 0.875, 0.125, 0.2223], ["P", 0.625, 0.875, 0.2223], ["P", 0.875, 0.625, 0.2223], ["In", 0.0, 0.25, 0.1779], ["In", 0.25, 0.0, 0.1779], ["In", 0.0, 0.75, 0.1779], ["In", 0.25, 0.5, 0.1779], ["In", 0.5, 0.25, 0.1779], ["In", 0.75, 0.0, 0.1779], ["In", 0.5, 0.75, 0.1779], ["In", 0.75, 0.5, 0.1779], ["P", 0.125, 0.125, 0.1334], ["P", 0.375, 0.375, 0.1334], ["P", 0.125, 0.625, 0.1334], ["P", 0.375, 0.875, 0.1334], ["P", 0.625, 0.125, 0.1334], ["P", 0.875, 0.375, 0.1334], ["P", 0.625, 0.625, 0.1334], ["P", 0.875, 0.875, 0.1334], ["In", 0.0041, 0.9945, 0.0899], ["In", 0.253, 0.2478, 0.0897], ["In", 0.9954, 0.5019, 0.0893], ["In", 0.2587, 0.7422, 0.091], ["In", 0.4921, 0.0053, 0.0892], ["In", 0.7562, 0.2428, 0.0897], ["In", 0.5026, 0.4964, 0.0901], ["In", 0.7561, 0.7441, 0.0906], ["P", 0.1162, 0.3667, 0.0468], ["P", 0.3651, 0.1219, 0.0424], ["P", 0.1342, 0.8691, 0.0494], ["P", 0.3836, 0.6231, 0.0468], ["P", 0.6293, 0.3669, 0.0479], ["P", 0.8729, 0.1094, 0.0432], ["P", 0.6187, 0.8636, 0.0512], ["P", 0.8757, 0.6265, 0.0416], ["In", 0.0231, 0.2149, 0.0041], ["In", 0.2514, 0.97, 0.9966], ["In", 0.0195, 0.7462, 0.0029], ["In", 0.2353, 0.5055, 0.0097], ["In", 0.5085, 0.2409, 0.0043], ["In", 0.7298, 0.9885, 0.004], ["In", 0.5216, 0.749, 0.9967], ["In", 0.7384, 0.5002, 0.0028], ["O", 0.8243, 0.2125, 0.5174], ["O", 0.327, 0.8669, 0.5858], ["O", 0.2479, 0.7263, 0.8152], ["O", 0.8274, 0.4059, 0.9637], ["O", 0.5054, 0.854, 0.6347], ["Ti", 0.5209, 0.3177, 0.6892], ["O", 0.084, 0.9275, 0.5642], ["O", 0.6693, 0.9868, 0.6003], ["O", 0.171, 0.7461, 0.6151], ["O", 0.1869, 0.0182, 0.629], ["O", 0.3632, 0.3692, 0.4742], ["O", 0.125, 0.9058, 0.4912], ["O", 0.6159, 0.0358, 0.6771], ["O", 0.6198, 0.2344, 0.6578], ["O", 0.7194, 0.5561, 0.8501], ["O", 0.912, 0.3441, 0.5666], ["Ti", 0.2761, 0.6834, 0.752], ["O", 0.9675, 0.8458, 0.9569], ["O", 0.2002, 0.2728, 0.6177], ["O", 0.4455, 0.0801, 0.6167], ["O", 0.7028, 0.7658, 0.5042], ["O", 0.589, 0.8484, 0.7266], ["Ti", 0.4214, 0.579, 0.6648], ["O", 0.5931, 0.5808, 0.9798], ["Ti", 0.8697, 0.7265, 0.5852], ["O", 0.1575, 0.0195, 0.8945], ["O", 0.6938, 0.051, 0.8477], ["O", 0.2264, 0.6493, 0.8945], ["O", 0.6194, 0.2021, 0.5741], ["Ti", 0.5676, 0.5576, 0.8495], ["O", 0.156, 0.6454, 0.9823], ["O", 0.4136, 0.6852, 0.9522], ["O", 0.1123, 0.6375, 0.4732], ["O", 0.3953, 0.6543, 0.6057], ["O", 0.7549, 0.3023, 0.7979], ["Ti", 0.1957, 0.9192, 0.7036], ["Ti", 0.5969, 0.4028, 0.5744], ["O", 0.6177, 0.1745, 0.4686], ["O", 0.189, 0.7999, 0.737], ["O", 0.9002, 0.1837, 0.8339], ["O", 0.8096, 0.2183, 0.7038], ["O", 0.977, 0.7211, 0.5404], ["Ti", 0.8645, 0.4328, 0.6111], ["Ti", 0.537, 0.0662, 0.8435], ["Ti", 0.911, 0.845, 0.6847], ["O", 0.8962, 0.448, 0.8113], ["O", 0.3088, 0.0229, 0.5319], ["Ti", 0.4105, 0.7978, 0.8222], ["O", 0.6424, 0.8838, 0.9587], ["O", 0.4477, 0.9176, 0.4798], ["O", 0.8974, 0.5831, 0.6036], ["O", 0.0491, 0.1928, 0.6735], ["O", 0.7107, 0.7375, 0.5859], ["O", 0.9434, 0.8112, 0.6233], ["O", 0.309, 0.4826, 0.6458], ["O", 0.1145, 0.1688, 0.557], ["O", 0.1561, 0.0355, 0.7352], ["O", 0.1048, 0.5327, 0.8382], ["O", 0.5692, 0.214, 0.841], ["Ti", 0.5944, 0.1139, 0.6196], ["Ti", 0.0501, 0.5032, 0.7813], ["O", 0.2028, 0.8478, 0.9471], ["O", 0.09, 0.215, 0.8768], ["Ti", 0.6167, 0.8816, 0.6744], ["O", 0.9514, 0.1293, 0.603], ["O", 0.5728, 0.4683, 0.8074], ["O", 0.5697, 0.6553, 0.6509], ["O", 0.3125, 0.4941, 0.953], ["O", 0.5735, 0.2459, 0.734], ["Ti", 0.3216, 0.022, 0.8795], ["Ti", 0.9592, 0.1756, 0.5532], ["O", 0.1572, 0.1294, 0.4732], ["Ti", 0.6759, 0.1783, 0.5217], ["O", 0.5271, 0.9215, 0.8104], ["O", 0.668, 0.0205, 0.5219], ["O", 0.7642, 0.8581, 0.6682], ["O", 0.7103, 0.4167, 0.61], ["O", 0.9735, 0.0509, 0.5155], ["O", 0.4611, 0.3497, 0.9578], ["O", 0.4084, 0.747, 0.771], ["O", 0.0517, 0.7859, 0.876], ["Ti", 0.1637, 0.0451, 0.5219], ["O", 0.3353, 0.926, 0.6814], ["Ti", 0.5518, 0.7054, 0.6023], ["Ti", 0.9679, 0.8885, 0.5214], ["Ti", 0.0481, 0.8932, 0.9137], ["O", 0.9459, 0.9983, 0.8925], ["O", 0.0747, 0.3385, 0.8099], ["Ti", 0.015, 0.0395, 0.7563], ["O", 0.3468, 0.6463, 0.7038], ["O", 0.4985, 0.6971, 0.846], ["O", 0.1874, 0.5905, 0.5556], ["Ti", 0.9217, 0.3004, 0.7924], ["Ti", 0.9486, 0.2846, 0.7001], ["O", 0.5084, 0.4694, 0.6887], ["O", 0.4616, 0.3639, 0.5956], ["O", 0.1806, 0.5534, 0.7609], ["O", 0.6668, 0.3583, 0.5255], ["Ti", 0.1432, 0.6808, 0.85], ["O", 0.2539, 0.3802, 0.8815], ["Ti", 0.1451, 0.1619, 0.9268], ["O", 0.844, 0.3815, 0.4619], ["O", 0.5087, 0.5012, 0.8985], ["O", 0.9672, 0.1846, 0.754], ["O", 0.3387, 0.8762, 0.8665], ["Ti", 0.6575, 0.6234, 0.5206], ["O", 0.7568, 0.5691, 0.7624], ["O", 0.532, 0.8302, 0.5549], ["Ti", 0.0948, 0.876, 0.6152], ["O", 0.3044, 0.166, 0.919], ["O", 0.5814, 0.5693, 0.4806], ["O", 0.0682, 0.8891, 0.6731], ["Ti", 0.5336, 0.9871, 0.9488], ["Ti", 0.3326, 0.3436, 0.628], ["O", 0.0393, 0.0088, 0.8097], ["O", 0.9225, 0.9447, 0.7277], ["Ti", 0.8318, 0.3958, 0.5168], ["Ti", 0.6767, 0.1483, 0.7136], ["Ti", 0.8481, 0.6912, 0.7622], ["O", 0.9088, 0.876, 0.4698], ["O", 0.4887, 0.0277, 0.8975], ["Ti", 0.6826, 0.8995, 0.5548], ["O", 0.7651, 0.2719, 0.8916], ["O", 0.691, 0.0457, 0.7562], ["Ti", 0.0087, 0.0871, 0.8548], ["Ti", 0.2755, 0.7067, 0.5767], ["O", 0.5999, 0.1029, 0.9792], ["O", 0.9938, 0.4685, 0.5075], ["O", 0.9732, 0.2185, 0.9451], ["O", 0.4177, 0.9279, 0.9768], ["Ti", 0.3737, 0.9486, 0.6289], ["O", 0.9762, 0.394, 0.7426], ["O", 0.3838, 0.272, 0.6731], ["Ti", 0.8826, 0.3294, 0.9219], ["O", 0.1849, 0.3032, 0.9561], ["O", 0.3705, 0.0856, 0.8365], ["O", 0.9191, 0.384, 0.6577], ["Ti", 0.4721, 0.5182, 0.9484], ["O", 0.99, 0.4122, 0.8963], ["Ti", 0.258, 0.7035, 0.9424], ["Ti", 0.3983, 0.8873, 0.5287], ["Ti", 0.7368, 0.4694, 0.8032], ["O", 0.1266, 0.0836, 0.9767], ["Ti", 0.6482, 0.9055, 0.7724], ["Ti", 0.727, 0.2036, 0.8441], ["Ti", 0.1063, 0.383, 0.8617], ["Ti", 0.3102, 0.3335, 0.9284], ["O", 0.7646, 0.809, 0.7835], ["O", 0.5736, 0.5661, 0.5664], ["O", 0.3085, 0.7604, 0.5195], ["O", 0.8449, 0.8826, 0.5551], ["O", 0.9789, 0.6449, 0.7859], ["O", 0.789, 0.5422, 0.5274], ["Ti", 0.1071, 0.1536, 0.6236], ["O", 0.8996, 0.7153, 0.7109], ["Ti", 0.067, 0.5985, 0.5227]]}, "structure_after_r2scan": {"lattice_angstrom": [[11.81, 0.0, 0.0], [0.0, 11.81, 0.0], [0.0, 0.0, 33.199]], "sites_fractional": [["In", 0.0195, 0.0114, 0.4441], ["In", 0.2578, 0.2543, 0.4453], ["In", 0.9907, 0.4959, 0.4416], ["In", 0.2242, 0.7707, 0.4587], ["In", 0.5243, 0.0283, 0.4442], ["In", 0.7404, 0.2583, 0.4318], ["In", 0.4636, 0.477, 0.4445], ["In", 0.763, 0.7836, 0.449], ["P", 0.1253, 0.3757, 0.4009], ["P", 0.378, 0.1266, 0.3999], ["P", 0.1307, 0.8779, 0.3983], ["P", 0.3607, 0.6389, 0.4077], ["P", 0.6103, 0.387, 0.3955], ["P", 0.8792, 0.1246, 0.4003], ["P", 0.6298, 0.884, 0.4012], ["P", 0.8673, 0.6347, 0.4035], ["In", 0.0022, 0.2521, 0.3557], ["In", 0.2546, 0.0015, 0.3556], ["In", 0.0007, 0.7507, 0.3572], ["In", 0.2524, 0.508, 0.3584], ["In", 0.4979, 0.2491, 0.3543], ["In", 0.7538, 0.0014, 0.3551], ["In", 0.4958, 0.7478, 0.3599], ["In", 0.7508, 0.5058, 0.3563], ["P", 0.125, 0.125, 0.3113], ["P", 0.375, 0.375, 0.3113], ["P", 0.125, 0.625, 0.3113], ["P", 0.375, 0.875, 0.3113], ["P", 0.625, 0.125, 0.3113], ["P", 0.875, 0.375, 0.3113], ["P", 0.625, 0.625, 0.3113], ["P", 0.875, 0.875, 0.3113], ["In", 0.0, 0.0, 0.2668], ["In", 0.25, 0.25, 0.2668], ["In", 0.0, 0.5, 0.2668], ["In", 0.25, 0.75, 0.2668], ["In", 0.5, 0.0, 0.2668], ["In", 0.75, 0.25, 0.2668], ["In", 0.5, 0.5, 0.2668], ["In", 0.75, 0.75, 0.2668], ["P", 0.125, 0.375, 0.2223], ["P", 0.375, 0.125, 0.2223], ["P", 0.125, 0.875, 0.2223], ["P", 0.375, 0.625, 0.2223], ["P", 0.625, 0.375, 0.2223], ["P", 0.875, 0.125, 0.2223], ["P", 0.625, 0.875, 0.2223], ["P", 0.875, 0.625, 0.2223], ["In", 0.0, 0.25, 0.1779], ["In", 0.25, 0.0, 0.1779], ["In", 0.0, 0.75, 0.1779], ["In", 0.25, 0.5, 0.1779], ["In", 0.5, 0.25, 0.1779], ["In", 0.75, 0.0, 0.1779], ["In", 0.5, 0.75, 0.1779], ["In", 0.75, 0.5, 0.1779], ["P", 0.125, 0.125, 0.1334], ["P", 0.375, 0.375, 0.1334], ["P", 0.125, 0.625, 0.1334], ["P", 0.375, 0.875, 0.1334], ["P", 0.625, 0.125, 0.1334], ["P", 0.875, 0.375, 0.1334], ["P", 0.625, 0.625, 0.1334], ["P", 0.875, 0.875, 0.1334], ["In", 0.0051, 0.994, 0.0886], ["In", 0.2535, 0.2471, 0.0886], ["In", 0.9962, 0.5012, 0.088], ["In", 0.2544, 0.7458, 0.0902], ["In", 0.4944, 0.0031, 0.0879], ["In", 0.7564, 0.2438, 0.0891], ["In", 0.5025, 0.4976, 0.0894], ["In", 0.7554, 0.7451, 0.0892], ["P", 0.1191, 0.3675, 0.0441], ["P", 0.3663, 0.1206, 0.0402], ["P", 0.1356, 0.8713, 0.0451], ["P", 0.3781, 0.6229, 0.0457], ["P", 0.6335, 0.372, 0.0462], ["P", 0.878, 0.1148, 0.0409], ["P", 0.6221, 0.8655, 0.0472], ["P", 0.8783, 0.6286, 0.0392], ["In", 0.0324, 0.2135, 0.9997], ["In", 0.2601, 0.9676, 0.9916], ["In", 0.0213, 0.747, 0.9978], ["In", 0.2332, 0.5081, 0.0048], ["In", 0.5102, 0.2453, 0.004], ["In", 0.7344, 0.9975, 0.0022], ["In", 0.5053, 0.7479, 0.9978], ["In", 0.7426, 0.5021, 0.999], ["O", 0.8199, 0.2088, 0.5137], ["O", 0.3021, 0.8629, 0.5919], ["O", 0.2662, 0.7352, 0.8104], ["O", 0.835, 0.4151, 0.9575], ["O", 0.5484, 0.8227, 0.6435], ["Ti", 0.505, 0.2995, 0.6917], ["O", 0.0828, 0.9322, 0.563], ["O", 0.6866, 0.9875, 0.5988], ["O", 0.155, 0.7166, 0.6013], ["O", 0.1616, 0.0198, 0.6344], ["O", 0.3666, 0.361, 0.4723], ["O", 0.1221, 0.9044, 0.4901], ["O", 0.6586, 0.0376, 0.6743], ["O", 0.6118, 0.2354, 0.6581], ["O", 0.7428, 0.5646, 0.8543], ["O", 0.9099, 0.3456, 0.5629], ["Ti", 0.293, 0.703, 0.749], ["O", 0.9787, 0.843, 0.9493], ["O", 0.2004, 0.2662, 0.6117], ["O", 0.4681, 0.0533, 0.6155], ["O", 0.6833, 0.7693, 0.5053], ["O", 0.6387, 0.8681, 0.7347], ["Ti", 0.4181, 0.5625, 0.6648], ["O", 0.5927, 0.582, 0.9781], ["Ti", 0.8751, 0.736, 0.5846], ["O", 0.1718, 0.0232, 0.8872], ["O", 0.7101, 0.0542, 0.8308], ["O", 0.2316, 0.6552, 0.888], ["O", 0.624, 0.2044, 0.5744], ["Ti", 0.5891, 0.5687, 0.8507], ["O", 0.1551, 0.6453, 0.9755], ["O", 0.4142, 0.683, 0.9483], ["O", 0.1085, 0.6387, 0.4711], ["O", 0.4035, 0.6591, 0.6076], ["O", 0.7757, 0.3212, 0.7963], ["Ti", 0.2153, 0.9337, 0.6941], ["Ti", 0.5991, 0.3876, 0.5743], ["O", 0.6145, 0.1729, 0.4676], ["O", 0.2232, 0.8315, 0.7352], ["O", 0.9196, 0.1865, 0.8261], ["O", 0.8109, 0.2556, 0.7016], ["O", 0.9809, 0.7218, 0.5386], ["Ti", 0.8672, 0.4376, 0.6075], ["Ti", 0.5483, 0.0769, 0.8406], ["Ti", 0.9483, 0.8377, 0.6825], ["O", 0.9243, 0.4606, 0.8096], ["O", 0.3015, 0.0253, 0.5331], ["Ti", 0.438, 0.8083, 0.8174], ["O", 0.666, 0.9084, 0.9518], ["O", 0.4409, 0.9162, 0.4811], ["O", 0.8962, 0.5856, 0.5978], ["O", 0.0458, 0.2074, 0.67], ["O", 0.7105, 0.7367, 0.5853], ["O", 0.9585, 0.8169, 0.6204], ["O", 0.3038, 0.475, 0.6433], ["O", 0.1063, 0.1713, 0.5537], ["O", 0.1776, 0.0585, 0.7233], ["O", 0.1436, 0.5279, 0.8335], ["O", 0.5915, 0.2225, 0.8416], ["Ti", 0.6081, 0.1089, 0.6203], ["Ti", 0.0769, 0.5081, 0.7801], ["O", 0.2125, 0.8523, 0.9407], ["O", 0.1044, 0.2179, 0.8718], ["Ti", 0.6564, 0.8819, 0.6814], ["O", 0.9418, 0.1327, 0.6004], ["O", 0.6026, 0.4867, 0.8069], ["O", 0.5767, 0.5993, 0.6485], ["O", 0.3157, 0.4913, 0.9493], ["O", 0.5705, 0.2265, 0.7344], ["Ti", 0.3352, 0.0265, 0.8751], ["Ti", 0.9524, 0.1756, 0.5505], ["O", 0.1543, 0.1255, 0.4706], ["Ti", 0.6728, 0.1751, 0.5206], ["O", 0.5463, 0.933, 0.8078], ["O", 0.6615, 0.0173, 0.5206], ["O", 0.7925, 0.8324, 0.6702], ["O", 0.7142, 0.4132, 0.6084], ["O", 0.9708, 0.049, 0.5126], ["O", 0.4685, 0.3514, 0.9556], ["O", 0.4321, 0.752, 0.767], ["O", 0.0675, 0.7964, 0.8684], ["Ti", 0.1561, 0.0473, 0.5204], ["O", 0.3561, 0.9253, 0.6724], ["Ti", 0.5662, 0.6793, 0.6063], ["Ti", 0.969, 0.8844, 0.5195], ["Ti", 0.0612, 0.8966, 0.908], ["O", 0.962, 0.0035, 0.8842], ["O", 0.0965, 0.3425, 0.8048], ["Ti", 0.0413, 0.0594, 0.7471], ["O", 0.353, 0.6541, 0.6996], ["O", 0.5262, 0.709, 0.8429], ["O", 0.2063, 0.5722, 0.5465], ["Ti", 0.9423, 0.3107, 0.7887], ["Ti", 0.9553, 0.3068, 0.6973], ["O", 0.4869, 0.4498, 0.6945], ["O", 0.4591, 0.3571, 0.594], ["O", 0.193, 0.5708, 0.7552], ["O", 0.6657, 0.3564, 0.5234], ["Ti", 0.1505, 0.6884, 0.8401], ["O", 0.275, 0.3741, 0.8783], ["Ti", 0.1556, 0.1624, 0.9228], ["O", 0.8469, 0.3785, 0.4595], ["O", 0.5181, 0.5054, 0.8958], ["O", 0.981, 0.2011, 0.7475], ["O", 0.3577, 0.8844, 0.8603], ["Ti", 0.6529, 0.6187, 0.5187], ["O", 0.791, 0.6084, 0.7708], ["O", 0.5144, 0.8562, 0.5638], ["Ti", 0.1263, 0.8691, 0.6099], ["O", 0.3168, 0.1624, 0.9171], ["O", 0.5788, 0.5711, 0.4772], ["O", 0.1094, 0.8406, 0.6686], ["Ti", 0.5456, 0.9934, 0.9462], ["Ti", 0.3293, 0.334, 0.6258], ["O", 0.0658, 0.0208, 0.7998], ["O", 0.9599, 0.9624, 0.7146], ["Ti", 0.8303, 0.3966, 0.5137], ["Ti", 0.6934, 0.1604, 0.7112], ["Ti", 0.8927, 0.7215, 0.7714], ["O", 0.9058, 0.8724, 0.4684], ["O", 0.5054, 0.0335, 0.8935], ["Ti", 0.6782, 0.8971, 0.5548], ["O", 0.79, 0.2742, 0.8849], ["O", 0.7389, 0.0662, 0.7519], ["Ti", 0.0303, 0.0894, 0.8474], ["Ti", 0.2791, 0.6886, 0.5735], ["O", 0.6013, 0.1107, 0.978], ["O", 0.9954, 0.47, 0.5055], ["O", 0.9838, 0.2232, 0.9406], ["O", 0.4315, 0.9204, 0.9737], ["Ti", 0.4232, 0.9072, 0.6245], ["O", 0.9922, 0.4112, 0.7399], ["O", 0.374, 0.2526, 0.6697], ["Ti", 0.8992, 0.3375, 0.9177], ["O", 0.1933, 0.2989, 0.953], ["O", 0.388, 0.0965, 0.8327], ["O", 0.9335, 0.4024, 0.6533], ["Ti", 0.4763, 0.5219, 0.9458], ["O", 0.0111, 0.4176, 0.8921], ["Ti", 0.2592, 0.7035, 0.9363], ["Ti", 0.3892, 0.8945, 0.5302], ["Ti", 0.7664, 0.4926, 0.8059], ["O", 0.1308, 0.0783, 0.9704], ["Ti", 0.6962, 0.9409, 0.7803], ["Ti", 0.7482, 0.2118, 0.8371], ["Ti", 0.1283, 0.3842, 0.8585], ["Ti", 0.3226, 0.3313, 0.927], ["O", 0.8178, 0.8485, 0.7893], ["O", 0.5767, 0.5575, 0.5641], ["O", 0.3053, 0.763, 0.5205], ["O", 0.842, 0.8777, 0.5522], ["O", 0.0211, 0.6667, 0.7968], ["O", 0.7884, 0.5439, 0.5201], ["Ti", 0.0964, 0.1548, 0.6219], ["O", 0.9438, 0.7284, 0.7197], ["Ti", 0.0718, 0.596, 0.5215]]}, "definitions": "The barrier for holes is the channel's valence edge less the insulator's, and that for electrons is the insulator's conduction edge less the channel's. By our own rule, the glass's valence edge passes over one filled level for every 20 anions, which in oxides usually puts it 0.2 to 0.7 eV under the highest, and with nitrogen can put it further. Its conduction edge passes over up to as many empty levels that are spread over fewer than ten atoms.", "run_times": ["r²SCAN and HSE06 on the channel's crystal in our DFT code (8 atoms): 28 s on 16 vCPUs (AMD EPYC).", "melt, quench and vibrations of the glass with PET-MAD, 6 runs (105 atoms): 1,273 to 3,228 s each on 4 vCPUs (AMD EPYC, Intel Xeon).", "r²SCAN relaxation of the glass in our DFT code, 6 runs (105 atoms): 143 to 1,404 s each on 16 vCPUs (AMD EPYC, Intel Xeon).", "levels of the glass in our DFT code, once with HSE06 and twice with dielectric-dependent PBE0, 6 runs (105 atoms): 282 to 732 s each on 16 vCPUs (AMD EPYC).", "melt and quench of the insulator on the channel with PET-MAD, 10 runs (244 atoms): 1,035 to 1,483 s each on 16 vCPUs (AMD EPYC).", "r²SCAN relaxation of the stack in our DFT code, 10 runs (244 atoms): 251 to 513 s each on 16 vCPUs (AMD EPYC, Intel Xeon)."]}